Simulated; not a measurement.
{"defect": "a vacancy of O", "place": "6.8 Å from the electrode's outer plane at interface 2, in the amorphous Al₂O₃", "stack": "amorphous Al₂O₃ between TiN(001) electrodes", "series": ["A vacancy of O, in a stack of amorphous Al₂O₃ between TiN(001) electrodes, by its depth"], "model": "The clean cell has 300 atoms and an area of 116 Å², with sides of 10.8 and 10.8 Å. It repeats the electrode and the oxide with no vacuum, so it's a shorted capacitor with two interfaces, whose outer planes of metal are 17.5 Å apart. The electrode is 5 atomic planes of rock-salt TiN(001). It has r²SCAN's lattice. The oxide has its exact formula, with no further oxygen for the electrode. So thin a glass lies partly in layers along the electrodes. In r²SCAN this glass's bands lie about 0.6 eV lower in its middle than near its faces, which a charged defect feels, and which the given edges average out. The learned potential PET-MAD melted the oxide and cooled it over 19 ps to its bulk's density, with springs that kept the electrode whole and the layers from mixing. r²SCAN took one of 3 such stacks, in which less space charge was frozen than in the lowest, tried 14 local disturbances on it (none of the last round lowered it by over 0.06 eV), and relaxed its atoms and period. It is one model, and a real interface has many structures. A barrier comes from a straight line through the oxide's inner potentials, extended towards the metal, though in a glass they can bend. ", "method": "Plane-wave PAW DFT, with waves that fade out about a cutoff of 510 eV and end at 561, a shifted 2×2×1 k-mesh and 0.2 eV of Gaussian smearing, extrapolated to none. The meta-GGA r²SCAN and the screened hybrid HSE06 each relaxed all the atoms, and the meta-GGA LAK is a single point on r²SCAN's structures. Each functional's last run had a search for lower electronic states, and a free spin unless a note says otherwise. A hybrid gives the oxide the widest gap of these, and is the least suited to the metal. The learned potential PET-MAD relaxed 18 starts at this site. r²SCAN relaxed 4 of the resulting forms and the unrelaxed site, and then the lowest with its ions moved as for a higher and a lower charge. HSE06 began from r²SCAN's lowest, from any near rival of another charge, from the unrelaxed site, and with those moves if a level lay near the Fermi level. Before r²SCAN's lowest form was chosen, another learned potential relaxed 64 distortions of the best so far, and r²SCAN relaxed 1 of the new forms that it gave. The lattice is the clean stack's. Every formation energy includes r²SCAN's step to a 4×4×1 mesh, which is −0.00 eV. The oxide's band edges are its bulk's in the same functional, lined up by the potential at its inner atoms. A glass's lie in the tails of its bands. The cell is neutral, so any charge on the defect comes from the electrodes, whose Fermi level sets it. Every value is for this cell's 8.6 × 10¹³ defects per cm², with no correction to a lone defect. Inside the oxide that density favours smaller charges, lowers a positive defect's levels and raises a negative one's. No value has vibrations or temperature.", "known_errors": "Against 10 measured barriers for electrons, in stacks with stoichiometric interfaces, HSE06 was 1.34 eV off on average (42% of their size), mostly too low. That failed our check, as it did no better between like cases than predicting no change. Against 8 measured barriers for electrons, in stacks with oxidised interfaces, HSE06 was 0.80 eV off on average (25% of their size), mostly too low. That failed our check, as it did no better between like cases than predicting no change. A defect's shift of the barrier had the measured sign in 9 of 9 cases in HSE06, as a median over sites, though 7 of those medians were under 0.1 eV. No formation energy or size of a shift was checked. Where this model's barriers differ from a real gate's, a defect inside the oxide can take another charge there, and its energy differs by about its charge times that. In r²SCAN, doubling the cell's area (at one k-point) lowered the formation energies of charged defects inside the oxide by 0.07 to 0.21 eV in HfO₂ (four cases, averaging 3.5% of their mean size) and by 0.4 to 0.5 eV in SiO₂ (three, 23%). It moved two in amorphous Al₂O₃ by −0.1 and +0.7 eV, the second of which had rebuilt the small cell's glass, and two at an interface by up to 0.06 eV. A harder search, from other random starts, agreed within 0.02 eV in 22 of 23 sampled cases, and lowered one O vacancy in a glass by 1.4 eV (23%). Both used only PET-MAD. Further starts from another learned potential lowered 5 of 50 cases by over 0.1 eV, by a median of 0.4 eV (19%) and up to 4.8, and the method says whether this case had those. No search annealed, so a lower form can still be missed, above all in a glass.", "notes": ["In LAK the program warned that some Bader basins are unstable, as they can be in a metal, so those atoms' charges are less sure."], "conventions": "A formation energy exchanges atoms with O₂ molecules. Edges and peaks count from the Fermi level, and the near atoms' places from the defect, with z rising through the oxide from interface 1 to 2. The barrier runs from the Fermi level to the oxide's conduction edge, and HSE06's is for its own relaxed stack. The bands' shift fades towards a far electrode because the two are shorted. A peak is one in the density of Kohn–Sham states on the oxide's atoms near the defect, between −5 and +2.8 eV, and isn't a charge transition level. An orbital of both spins that lay wholly on those atoms would count as two states. The defect's charge state counts from the clean site, and is inferred from the count of electrons, the spin and the electrode's gain of Bader electrons, where those agree. Other charge states are given if they were found within 0.7 eV in r²SCAN, or 0.35 in HSE06. The electrode's gain is a tenth to four fifths of the charge, since the oxide's polarisation offsets part of it, and its outer layer can take part. The energy of moving this site's O atom elsewhere is the vacancy's formation energy plus that of the O in its new place, in a separate cell with r²SCAN's structure, so the two don't interact. A negative scavenging energy means that the electrode's interior would take it. An O that is added at the interface often takes another's site and pushes that one along it or into the oxide, so its energy depends on this model's structure.", "the_site_in_the_clean_stack_in_r²SCAN": [{"atom": "O216", "bonds_angstrom": ["Al 1.75", "Al 1.76", "Al 1.84"], "bader_charge": -1.73}], "formation_energy_eV": {"HSE06": 6.08, "LAK": 6.3, "r²SCAN": 6.34}, "inferred_charge_state": {"HSE06": "0", "LAK": "0", "r²SCAN": "0"}, "scavenging_energies_eV": {"on an inner site of the electrode's N, which is pushed towards the interface or into it": {"HSE06": 5.85, "LAK": 5.89, "r²SCAN": 5.96}, "in a vacancy of N that the electrode already has": {"HSE06": 2.06, "LAK": 1.81, "r²SCAN": 1.73}}, "moving_its_O_to_the_nearer_interface_eV": {"HSE06": 1.83, "LAK": 1.62, "r²SCAN": 1.93}, "agreement_of_the_functionals": {"formation_energy": "the same sign in all, with a spread of 0.26 eV, or 4% of its mean size"}, "relaxed_structure": {"HSE06": {"bonds_angstrom": {"Al215": {"O296": 1.77, "O196": 1.81, "O293": 1.84, "Al143": 2.5}, "Al143": {"O228": 1.82, "O151": 1.83, "O158": 1.85, "Al215": 2.5}, "Al243": {"O230": 1.7, "O186": 1.77, "O245": 1.79, "O203": 2.01}}, "distances_across_the_vacancy_angstrom": {"Al215–Al143": {"now": 2.5, "clean": 2.93}, "Al215–Al243": {"now": 3.55, "clean": 2.97}, "Al143–Al243": {"now": 3.81, "clean": 3.22}}, "new_bonds_between_host_atoms_angstrom": {"Al143–Al215": 2.5, "O203–Al243": 2.01}, "broken_bonds_angstrom": {"Al174–O230": 2.69}, "largest_move_of_a_host_atom_angstrom": {"within 5 Å": 0.78, "beyond": 0.17}, "near_atoms_angstrom": {"Al215": [1.37, 0.67, 0.04], "Al143": [-0.46, -0.01, -1.52], "O151": [0.35, -1.61, -1.88], "O296": [0.93, 2.11, 0.98], "O230": [-1.86, -1.14, 1.25], "Al243": [-0.41, -1.82, 1.83], "O228": [-2.26, -0.25, -1.54], "O245": [0.68, -2.68, 0.71], "O196": [2.71, -0.11, 0.97], "O186": [0.56, -0.71, 2.81], "O293": [2.32, 1.4, -1.35], "O158": [0.18, 0.92, -2.99], "Al159": [1.38, -2.67, -0.92], "Al161": [-0.43, 3.37], "Al278": [-3.0, -0.04, 1.89], "O148": [-0.93, 3.45, -0.8], "Al261": [2.46, -0.44, 2.74], "O203": [-1.44, -3.02, 3.06]}}, "r²SCAN": {"bonds_angstrom": {"Al215": {"O296": 1.77, "O196": 1.8, "O293": 1.84, "Al143": 2.49}, "Al143": {"O228": 1.82, "O151": 1.84, "O158": 1.85, "Al215": 2.49}, "Al243": {"O230": 1.7, "O186": 1.77, "O245": 1.78, "O203": 2.0}}, "distances_across_the_vacancy_angstrom": {"Al215–Al143": {"now": 2.49, "clean": 2.92}, "Al215–Al243": {"now": 3.53, "clean": 2.97}, "Al143–Al243": {"now": 3.79, "clean": 3.22}}, "new_bonds_between_host_atoms_angstrom": {"Al143–Al215": 2.49, "O203–Al243": 2.0}, "broken_bonds_angstrom": {"Al174–O230": 2.69}, "largest_move_of_a_host_atom_angstrom": {"within 5 Å": 0.76, "beyond": 0.21}}}, "other_minima_without_the_electronic_search": {"HSE06": [{"eV_higher": 0.13}], "r²SCAN": [{"eV_higher": 0.15}, {"eV_higher": 0.35}]}, "electrons": {"HSE06": {"oxide_edges_nearest_the_defect_in_the_clean_stack_eV": {"valence": -4.58}, "those_edges_as_the_layer_of_defects_shifts_them_eV": {"valence": -4.46, "conduction": 0.98}, "peaks_that_it_adds_in_that_gap": [{"eV": -2.36, "state": "filled", "states_on_the_near_atoms": 1.9, "mostly_on": ["Al215", "Al143"]}], "bader_electrons_gained_by_the_electrode": 0.0, "bader_charges": {"Al215": 2.21, "Al143": 2.26, "Al243": 2.57}, "their_changes_from_the_clean_stack": {"Al215": -0.36, "Al143": -0.31, "Al243": -0.01}, "spin_on_the_near_atoms_muB": 0.0, "shift_of_the_oxide's_bands_eV_by_distance_from_that_interface": {"4 Å": -0.05, "7 Å": 0.12, "9 Å": 0.2, "12 Å": 0.18, "14 Å": 0.13}}, "LAK": {"oxide_edges_nearest_the_defect_in_the_clean_stack_eV": {"valence": -3.9}, "those_edges_as_the_layer_of_defects_shifts_them_eV": {"valence": -3.76, "conduction": 0.72}, "peaks_that_it_adds_in_that_gap": [{"eV": -2.09, "state": "filled", "states_on_the_near_atoms": 1.9, "mostly_on": ["Al215", "Al143"]}], "bader_electrons_gained_by_the_electrode": 0.01, "bader_charges": {"Al215": 2.28, "Al143": 2.32, "Al243": 2.59}, "their_changes_from_the_clean_stack": {"Al215": -0.31, "Al143": -0.28, "Al243": -0.01}, "spin_on_the_near_atoms_muB": 0.0, "shift_of_the_oxide's_bands_eV_by_distance_from_that_interface": {"4 Å": -0.04, "7 Å": 0.14, "9 Å": 0.23, "12 Å": 0.2, "14 Å": 0.15}}, "r²SCAN": {"oxide_edges_nearest_the_defect_in_the_clean_stack_eV": {"valence": -3.76}, "those_edges_as_the_layer_of_defects_shifts_them_eV": {"valence": -3.63, "conduction": 0.74}, "peaks_that_it_adds_in_that_gap": [{"eV": -1.9, "state": "filled", "states_on_the_near_atoms": 1.9, "mostly_on": ["Al215", "Al143"]}], "bader_electrons_gained_by_the_electrode": 0.0, "bader_charges": {"Al215": 2.24, "Al143": 2.28, "Al243": 2.58}, "their_changes_from_the_clean_stack": {"Al215": -0.34, "Al143": -0.3, "Al243": -0.01}, "spin_on_the_near_atoms_muB": 0.0, "shift_of_the_oxide's_bands_eV_by_distance_from_that_interface": {"4 Å": -0.04, "7 Å": 0.14, "9 Å": 0.22, "12 Å": 0.19, "14 Å": 0.14}}}, "run_times": ["search of the defect's forms with the learned potential PET-MAD, 5 runs (299 to 301 atoms): 156 to 663 s each on 16 vCPUs (AMD EPYC).", "relaxation with r²SCAN, 21 runs (299 to 301 atoms): 76 to 2,154 s each on 16 vCPUs (AMD EPYC, AMD EPYC 9755, Intel Xeon, Intel Xeon 6975P-C).", "single point with r²SCAN, 8 runs (299 to 301 atoms): 273 to 1,463 s each on 16 vCPUs (AMD EPYC, Intel Xeon).", "relaxations with a learned potential, and not DFT, 5 runs (299 to 301 atoms): 8 to 17 s each on one shared H100.", "single point with r²SCAN, 4 runs (299 to 301 atoms): 18 to 41 s each on one H100.", "single point with HSE06, 5 runs (299 to 301 atoms): 177 to 377 s each on one H200.", "relaxation with HSE06 (300 atoms): 29 s on one H200.", "relaxation with HSE06, 2 runs (299 atoms): 33 to 45 s each on one H100.", "single point with HSE06, 2 runs (299 to 301 atoms): 240 to 281 s each on one H100.", "single point with LAK, 4 runs (299 to 301 atoms): 715 to 1,266 s each on 16 vCPUs (AMD EPYC, Intel Xeon).", "single point with LAK, 2 runs (299 to 301 atoms): 37 to 48 s each on one H100.", "survey of an interstitial's places with the learned potential PET-MAD, 2 runs (301 atoms): 205 to 239 s each on 16 vCPUs (AMD EPYC).", "single point with PBEsol, 4 runs (299 to 301 atoms): 400 to 991 s each on 16 vCPUs (AMD EPYC, Intel Xeon).", "relaxation with r²SCAN, 2 runs (300 to 301 atoms): 26 to 28 s each on one H100.", "single point with PBEsol (301 atoms): 41 s on one H100."]}